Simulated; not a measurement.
{"formula": "Sr7GeN6", "space_group": "Pbcn", "property": "point defect", "of": {"defect": "Sb on Ge's site"}, "method": {"name": "HSE06 supercell at one k-point, with the atoms held where r²SCAN left them after a search in PBEsol, and corrected for its size", "program": "VASP 6.6.1, with our DFT code for the band gap and the permittivities, and pydefect 0.10.1 for the correction"}, "notes": ["Charges from +1 to −1 were calculated, in a supercell of 112 atoms whose images lie 13.1 Å apart. There, at one mean-value k-point, away from Γ, VASP relaxed eleven defect structures with PBEsol, and then, with r²SCAN, the best at each charge that the defect held. A relaxation stops, often at its first step in the second functional, once it is predicted to gain under 4 meV more in the first or 8 meV in the second, and that gain is counted. One that runs out of steps may have up to 50 meV left. The size correction (after Kumagai and Oba) uses a static permittivity of 17 to 20 by axis.", "Only the nearest neighbours are listed, so longer bonds may be left out.", "A shallow level's depth isn't the hybrid's own, since the model takes its mass and permittivity from the study in r²SCAN.", "The remaining notes are on the crystal's structure and ground state.", "The gap in r²SCAN is typically 20 to 30% too narrow, by our tests."], "caution": "Some of these results are doubtful; see the notes after them.", "values": {"host_band_gap_eV": 2.15, "stable_charges": [1, 0], "transition_levels": [{"charges": "+1/0", "above_valence_band_eV": 2.14, "below_conduction_band_eV": 0.01, "kind": "shallow donor"}]}, "structure": {"cell": {"a": 11.555, "b": 6.565, "c": 13.832}, "sites": [["Sr", "4c", 0, 0.0624, 0.25], ["Sr", "8d", 0.0383, 0.2367, 0.5211], ["Sr", "8d", 0.205, 0.3914, 0.1228], ["Sr", "8d", 0.2253, 0.3555, 0.8741], ["Ge", "4c", 0, 0.5725, 0.25], ["N", "8d", 0.0448, 0.4043, 0.3559], ["N", "8d", 0.1264, 0.2572, 0.7091], ["N", "8d", 0.1661, 0.0945, 0.9975]], "relaxed_in": "r²SCAN", "starting_structure": "a measured one from the Crystallography Open Database"}, "ground_state": {"method": "r²SCAN", "program": "our DFT code", "energy_above_hull_meV_per_atom": 0, "magnetic_order": "none"}, "notes_on_the_results": {"notes": ["VASP then ran HSE06 on three of the defect's structures and on the perfect cell, with the atoms held. Those are the states that were stable in r²SCAN or might become so, and the hybrid hasn't tested any other charge. The valence-band top is the perfect cell's highest level, moved by r²SCAN's step from its k-point to the true top, and the gap of 2.2 eV is HSE06's by our DFT code.", "As the Fermi level rises through the gap, the defect's charge goes from +1 to 0. (+1/0) is shallow: no deeper state of its electron was found, and a hydrogen-like model with a calculated band mass of 0.31 free-electron masses binds it by roughly 0.012 eV. No negative state was found to be stable in the gap (though the crossing (+1/−1) lies only 0.27 eV inside the conduction band).", "Counting from the valence-band top, the study from r²SCAN's energies, in the same gap, has (+1/0) shallow, about 0.012 eV from the conduction-band bottom by a hydrogen-like model.", "At a charge of +1, it has 4 N at 2.01 Å, where Ge had 4 N at 1.92 Å.", "In HSE06 some of the charge is in a band at a charge of 0, so that state is left out.", "At a charge of −1 the extra electrons spread widely from each of the search's usual starting structures that settled in PBEsol, whose conduction band lies too low. So four distorted starting structures were relaxed again at a k-point where that band lies 0.57 eV higher. The lowest structure that kept those electrons localised was relaxed in r²SCAN at the usual k-point, and kept them there too.", "These further numbers aren't settled. A state at a charge of 0 isn't counted, since some of the charge is in a band. If it is counted, then by HSE06's own states, at +1, 0 and −1, (+1/0) lies 0.23 eV inside the conduction band. The energy of so spread an electron depends on the cell. At its one k-point, the perfect crystal's lowest empty level lies 0.43 eV above the conduction-band bottom, and the electron gains up to 0.06 eV by exchange with itself."], "on_the_method": {"known_error": "Twenty donors' levels were 0.13 eV from measured ones on average, but the eight deeper than 0.1 eV were 0.3 off and the worst 1.2."}}, "run_times": {"this_property": ["Our DFT code, r²SCAN single point (56 atoms, 8 k-points): 30 s on 4 vCPUs (AMD EPYC).", "Our DFT code, HSE06 single point with band energies (56 atoms, 6 k-points, bands at 1 k-point): 3.9 min on 32 vCPUs (AMD EPYC).", "Our DFT code, r²SCAN single point with band energies (56 atoms, 45 k-points, bands at 4 k-points): 21 s on 16 vCPUs (AMD EPYC).", "Our DFT code, r²SCAN DFPT Γ-point phonons, permittivity and Born charges with their ground state (56 atoms, 16 k-points, further k-points of its own for the field's response): 6.5 min on 16 vCPUs (AMD EPYC).", "pydefect, finite-size charge corrections, 14 runs: 2 to 4 s each on 4 vCPUs (AMD EPYC), summing to 34 s.", "Its runs, timed or not, include those on the perfect crystal, and the semilocal search for the defect's structures."]}}